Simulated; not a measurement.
{"formula": "YCu2Sb2O4Se2", "space_group": "I4/mmm", "property": "plasma frequency and Fermi velocity", "method": {"name": "r²SCAN+rVV10", "program": "The DFT code and BoltzTraP2 26.3.1", "known_error": "In our tests on 28 metals, its plasma frequencies missed the measured ones by 13% in the median and were mostly too high, most of all in the magnets Fe and FeSn, at 1.7 and 2.6 times the measured."}, "notes": ["BoltzTraP2 interpolated the bands from 858 irreducible k-points. The sums over the Fermi surface are at 300 K, without spin–orbit coupling. The plasma frequency is Drude's, unscreened. All electrons are taken to have one mean free path λ, which isn't calculated. Correlations that make electrons heavier are left out."], "values": {"plasma_frequency_eV": 2.03, "rms_fermi_velocity_1e5_m_per_s": 3.75, "resistivity_times_mean_free_path_1e-16_ohm_m2": 45.7, "lowest_plasma_frequency_eV": 0.58, "highest_plasma_frequency_eV": 2.45, "resistivity_times_mean_free_path_along_best_axis_1e-16_ohm_m2": 31.6, "resistivity_times_mean_free_path_along_worst_axis_1e-16_ohm_m2": 445}, "structure": {"cell": {"a": 3.769, "c": 24.354}, "sites": [["Y", "2a", 0, 0, 0], ["Cu", "4d", 0, 0.5, 0.25], ["Sb", "4e", 0, 0, 0.3997], ["O", "8g", 0, 0.5, 0.0574], ["Se", "4e", 0, 0, 0.1868]], "relaxed_in": "r²SCAN+rVV10", "starting_structure": "a calculated one from the Open Quantum Materials Database"}, "ground_state": {"method": "r²SCAN+rVV10", "program": "dft", "energy_above_hull_meV_per_atom": 10, "magnetic_order": "none"}, "notes_on_the_results": {"notes": ["The plasma frequency is 2.45 eV in the ab plane and 0.58 along c, with a root mean square of 2.03. On their own k-mesh, these sums have 0.18 states per eV and atom at the Fermi level.", "The resistivity times λ is 31.6 × 10⁻¹⁶ Ω m² in the ab plane and 445 along c, with a harmonic mean of 45.7."]}, "run_times": {"this_property": ["r²SCAN+rVV10 single point with band energies, 7 runs (11 atoms, 256 k-points): from 8 s (bands at 65 k-points) to 23 s (bands at 858 k-points) on 16 vCPUs (AMD EPYC), summing to 1.9 min.", "BoltzTraP2, band interpolation and Boltzmann transport, 4 runs (11 atoms, 4 bands): from 3 s (273 irreducible k-points) to 5 s (858 irreducible k-points) on 4 vCPUs (Intel Xeon), summing to 16 s.", "Together these used 31 vCPU-minutes."]}}